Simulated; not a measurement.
{"conductor": "Hf (hcp)", "boundary": "(22-41)[1-100] symmetric tilt boundary", "disorientation_deg": 18, "series": ["The resistance of grain boundaries in Hf (hcp): symmetric tilt about [1-100]", "The resistance of grain boundaries in Hf (hcp): twins by 180° about the boundary's normal", "The resistance of the (22-41)[1-100] symmetric tilt boundary in hcp conductors"], "method": "Landauer transmission at zero bias between two semi-infinite perfect crystals, from plane-wave PAW DFT in our DFT code, in r²SCAN, PBEsol, LAK (the meta-GGA of Lebeda, Aschebrock and Kümmel) and PBEsol+SOC (with spin–orbit coupling), all on one structure. The junction's potential comes from a slab of 138 atoms, with about 15 Å or more of each crystal, k-points that span 38 Å or more, a Gaussian smearing of 0.1 eV and no search for lower electronic states. Each crystal's potential comes from a bulk run of its own. The plane waves fade out smoothly around 330 eV in r²SCAN, 300 eV in PBEsol, 570 eV in LAK and 300 eV in PBEsol+SOC. The conductance per area, G, is averaged over the electrons' energies at 300 K, with the atoms at rest, and is summed over 627 inequivalent k-points in r²SCAN, which the program refined. With G₁ and G₂ the perfect crystals' ballistic conductances, the specific resistance is 1/G − (1/G₁ + 1/G₂)/2, a formula that takes the arriving electrons' directions to be randomised. 1 fΩ m² is 10⁻¹⁵ Ω m². In r²SCAN, PBEsol, LAK and PBEsol+SOC we left out the program's second self-consistent run, at 300 K and on refined k-points.", "structure_found_by": "The clean boundary is flat, ordered and at 0 K. 9,709 trials on interatomic potentials, ranked by the learned potential PET-MAD, proposed its forms. r²SCAN relaxed the best in a periodic bicrystal, whose boundaries are about 13 Å apart, and this is the lowest that ended soundly, or the simplest that ties with it. It was then set between two perfect crystals at r²SCAN's lattice, which were held at the offset of that bicrystal's grains, and r²SCAN relaxed the 25 Å between them again, in a slab with about 7 Å or more of each.", "tests": "On 15 ordered grain boundaries in 11 conductors, 25 Å of each crystal in the slab changed the resistance by at most 0.5%. Relaxing a region about 10 Å thicker around each of those boundaries changed its resistance by at most 2%. As a second code, SIESTA with TBtrans repeated 200 of our smaller ordered boundaries in PBEsol, on the same structures and by the same formula. Of those, 95 had a guest, and 183 were drawn at random. It gave no result on 2 more. Our DFT code's whole resistance differed from SIESTA's by a median 1.3%, and by at most 20%.", "lab_check": "This method missed its lab check. As a share of what measured polycrystals show for each boundary crossed, which is itself uncertain by up to twofold, the median resistance of clean coincidence boundaries was about 90% in Al, 20% in Cu and 20% in Ni. Against less certain measurements it was about 50% in Au and 80% in Mo. Aluminium's coherent twin resisted 9 times as much as in its one measurement, in each of two programs. Earlier studies by this method missed too, as real boundaries in bulk metals resisted more than the calculated ones.", "doubts": ["Some of these results are doubtful; see the notes after them."], "results": {"r²SCAN": {"specific_resistance_fOhm_m2": 1.11, "conductance_per_fOhm_m2": 0.3285, "perfect_crystal's_ballistic_conductance_per_fOhm_m2": 0.518, "percent_of_channels_reflected": 36.6, "program's_estimate_of_the_k_sum's_error_in_the_conductance_percent": 0.8}, "PBEsol": {"specific_resistance_fOhm_m2": 1.15, "conductance_per_fOhm_m2": 0.3288, "perfect_crystal's_ballistic_conductance_per_fOhm_m2": 0.529, "percent_of_channels_reflected": 37.8, "program's_estimate_of_the_k_sum's_error_in_the_conductance_percent": 0.8}, "LAK": {"specific_resistance_fOhm_m2": 1.15, "conductance_per_fOhm_m2": 0.3218, "perfect_crystal's_ballistic_conductance_per_fOhm_m2": 0.511, "percent_of_channels_reflected": 37.0, "program's_estimate_of_the_k_sum's_error_in_the_conductance_percent": 0.9}, "PBEsol+SOC": {"specific_resistance_fOhm_m2": 1.18, "conductance_per_fOhm_m2": 0.3177, "perfect_crystal's_ballistic_conductance_per_fOhm_m2": 0.508, "percent_of_channels_reflected": 37.5, "program's_estimate_of_the_k_sum's_error_in_the_conductance_percent": 1.0}}, "range_across_methods_as_percent_of_their_mean": 5.9, "resistivity_that_one_such_boundary_across_a_line_every_10_nm_would_add_uOhm_cm": {"r²SCAN": 11.1, "PBEsol": 11.5, "LAK": 11.5, "PBEsol+SOC": 11.8}, "copper_calculated_likewise": {"boundary": "Σ5 (210)[001] symmetric tilt boundary", "specific_resistance_fOhm_m2": {"r²SCAN": 0.142, "PBEsol": 0.14, "LAK": 0.146}, "this_boundary's_over_that": {"r²SCAN": 7.8, "PBEsol": 8.2, "LAK": 7.9}}, "the_boundary": {"about": "In r²SCAN, for the clean boundary in the periodic bicrystal. A bond joins atoms within 3.84 Å. An atom is disturbed if its neighbours lie, as a root mean square, over a tenth of the shortest bond from their places in either grain. The grains are distorted even in their middles, so the bicrystal's two boundaries interact. ", "lattice_constants_A": [3.198, 3.198, 5.047], "energy_J_m2": 0.753, "excess_volume_A3_per_A2": 0.1, "repeat's_area_A2": 56.6, "the_boundary's_plane_is": "a mirror", "disturbed_atoms_per_nm2": 17.7, "net_bonds_missing_per_nm2": 5.3, "shortest_distances_A": {"bicrystal": {"Hf–Hf": 2.91}, "bulk": {"Hf–Hf": 3.13}}}, "its_electrons": {"method": "r²SCAN", "percent_reflected_at_0.15_eV_below_the_Fermi_level_at_it_and_0.15_eV_above": [37, 37, 37]}, "structure": {"repeat_in_the_plane_A": [[5.54, 0.0, 0.0], [2.77, 10.2189, 0.0]], "lower_crystal": {"fills_the_heights_below_A": 0.446, "vectors_A": [[5.54, 0.0, 0.0], [-2.77, 10.2189, 0.0], [0.0, -4.9843, 0.7898]], "atoms_A": [["Hf", 1.847, 1.246, 6.172], ["Hf", 3.693, 3.738, 5.777]]}, "atoms_between_A": [["Hf", 4.614, 5.471, 0.63], ["Hf", 0.927, 2.984, 1.045], ["Hf", 4.619, 0.498, 1.436], ["Hf", 3.696, 8.22, 1.823], ["Hf", 1.845, 5.72, 2.21], ["Hf", 3.698, 3.236, 2.636], ["Hf", 1.851, 0.751, 3.018], ["Hf", 6.468, 8.474, 3.4], ["Hf", 4.624, 5.966, 3.779], ["Hf", 6.47, 3.486, 4.229], ["Hf", 4.622, 1.006, 4.603], ["Hf", 3.704, 8.73, 4.965], ["Hf", 1.867, 6.214, 5.332], ["Hf", 3.705, 3.734, 5.83], ["Hf", 1.855, 1.264, 6.19], ["Hf", 6.48, 8.98, 6.53], ["Hf", 4.645, 6.456, 6.874], ["Hf", 6.485, 3.981, 7.435], ["Hf", 4.63, 1.529, 7.786], ["Hf", 3.72, 9.218, 8.085], ["Hf", 1.899, 6.697, 8.411], ["Hf", 3.75, 4.218, 9.083], ["Hf", 1.842, 1.798, 9.388], ["Hf", 6.511, 9.498, 9.636], ["Hf", 4.764, 6.966, 9.897], ["Hf", 6.581, 4.442, 10.797], ["Hf", 4.59, 2.051, 11.078], ["Hf", 3.765, 9.728, 11.172], ["Hf", 2.065, 7.24, 11.291], ["Hf", 3.921, 4.588, 12.739], ["Hf", 1.852, 2.158, 12.739], ["Hf", 6.576, 9.763, 12.739], ["Hf", 4.812, 7.414, 12.739], ["Hf", 2.065, 7.24, 14.187], ["Hf", 3.765, 9.728, 14.306], ["Hf", 4.59, 2.051, 14.4], ["Hf", 6.581, 4.442, 14.681], ["Hf", 4.764, 6.966, 15.58], ["Hf", 6.511, 9.498, 15.842], ["Hf", 1.842, 1.798, 16.09], ["Hf", 3.75, 4.218, 16.395], ["Hf", 1.899, 6.697, 17.066], ["Hf", 3.72, 9.218, 17.393], ["Hf", 4.63, 1.529, 17.692], ["Hf", 6.485, 3.981, 18.043], ["Hf", 4.645, 6.456, 18.604], ["Hf", 6.48, 8.98, 18.948], ["Hf", 1.855, 1.264, 19.288], ["Hf", 3.705, 3.734, 19.648], ["Hf", 1.867, 6.214, 20.146], ["Hf", 3.704, 8.73, 20.513], ["Hf", 4.622, 1.006, 20.875], ["Hf", 6.47, 3.486, 21.249], ["Hf", 4.624, 5.966, 21.699], ["Hf", 6.468, 8.474, 22.078], ["Hf", 1.851, 0.751, 22.46], ["Hf", 3.698, 3.236, 22.842], ["Hf", 1.845, 5.72, 23.268], ["Hf", 3.696, 8.22, 23.655], ["Hf", 4.619, 0.498, 24.042], ["Hf", 0.927, 2.984, 24.433], ["Hf", 4.614, 5.471, 24.848]], "upper_crystal": {"fills_the_heights_above_A": 25.032, "vectors_A": [[-5.54, 0.0, 0.0], [2.77, -10.2189, 0.0], [0.0, 4.9843, 0.7898]], "atoms_A": [["Hf", 6.463, 8.973, 18.911], ["Hf", 4.617, 6.481, 18.516]]}}, "notes_on_the_results": {"doubts": ["The bicrystal in which it was searched was distorted even in its grains' middles, so thicker grains may have another form."]}, "run_times": ["r²SCAN relaxation between two leads, in our DFT code (98 atoms): 408 s on 32 vCPUs (Intel Xeon).", "r²SCAN transmission in our DFT code (138 atoms): 190 s on one H100.", "PBEsol transmission in our DFT code (138 atoms): 214 s on one H100.", "LAK transmission in our DFT code (138 atoms): 268 s on one H100.", "PBEsol+SOC transmission in our DFT code (138 atoms): 1,089 s on one H100."]}